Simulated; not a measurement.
{"formula": "Cs2AgYbCl6", "space_group": "Fm-3m", "property": "Bader charges", "method": {"name": "r²SCAN+rVV10, with Bader's analysis of the density", "program": "our DFT code", "known_error": "In our tests on over 100 crystals, our DFT code's and VASP's mean charges of an element differed by 0.01 e in the median, and by about 0.3 e at most, in perchlorates, where our DFT code's match a calculation with all the electrons."}, "notes": ["A Bader charge is not an oxidation state: in a salt it's usually smaller, and in an alloy it also counts how the atoms share the space.", "Our own script averages the atoms' charges, and gives any maximum of the density on a bond between two like atoms of a non-metal or metalloid to those atoms.", "The values leave out spin–orbit coupling.", "The remaining notes are on the crystal's structure and ground state.", "r²SCAN binds trivalent Yb too weakly, by about 0.6 eV for each Yb atom beyond its usual error, and divalent YbCl₂ by 0.4, in our tests against measurement. It also puts Yb's filled 4f levels too high, which narrows the gap of a compound of divalent Yb or closes it.", "Beside the open 4f shell of trivalent Ce, Eu or Yb, the gap in r²SCAN+rVV10 usually opens at the 4f levels, and was 4 to 8 times too narrow in our tests on five oxides.", "r²SCAN+rVV10 can choose the wrong magnetic order, or give one to a crystal that really has none."], "caution": "The crystal's structure or ground state is in some doubt; see the notes after the results.", "values": {"mean_charges_e": {"Cs": 0.88, "Ag": 0.7, "Yb": 1.99, "Cl": -0.74}, "mean_basin_volumes_Å3": {"Cs": 37.5, "Ag": 18.0, "Yb": 13.6, "Cl": 30.9}}, "structure": {"cell": {"a": 10.536}, "sites": [["Cs", "8c", 0.25, 0.25, 0.25], ["Ag", "4a", 0, 0, 0], ["Yb", "4b", 0.5, 0.5, 0.5], ["Cl", "24e", 0.2541, 0, 0]], "relaxed_in": "r²SCAN+rVV10", "starting_structure": "a guess, made by putting other elements into another crystal's structure, and relaxing or resizing it with learned potentials"}, "ground_state": {"method": "r²SCAN+rVV10", "program": "our DFT code", "energy_above_hull_meV_per_atom": 0, "magnetic_order": "antiferromagnetic"}, "notes_on_the_results": {"notes": ["The remaining notes are on the crystal's structure and ground state.", "A distortion to a lower symmetry strains the crystal by up to 0.4% and shifts atoms by up to 0.02 Å, which is averaged out in the structure that is given."]}, "run_times": {"this_property": ["Our DFT code, r²SCAN+rVV10 single point with Bader charges (20 atoms, 64 k-points, spin-polarised): 54 s on 16 vCPUs (Intel Xeon)."]}}